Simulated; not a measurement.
{"formula": "CaMgSi", "space_group": "Pnma", "property": "shifts of the vibrations at Γ with pressure", "method": {"name": "harmonic modes at Γ, from force constants by perturbation theory in r²SCAN, in cells with 1% less and more volume, with the shape and atoms relaxed", "program": "The DFT code, with our own scripts for the modes and their slopes", "known_error": "In our tests on 14 insulators without moments, half of 62 measured slopes, all under 10 cm⁻¹ per GPa, were met within 0.4, and nine in ten within 1.1."}, "notes": ["A Grüneisen parameter is −d ln ν/d ln V, and a slope is that times the frequency over the bulk modulus, both at zero pressure and 0 K.", "In our tests, two codes' Grüneisen parameters differed by up to 0.15 for lines above 170 cm⁻¹, and mostly by up to 0.4 for those from 90 to 150, and none under 90 was compared. For a line near 90 cm⁻¹ that pressure softens fast, they were −5.9 and −4.4.", "Polar modes are taken at their transverse frequencies."], "caution": "The crystal's structure or ground state is in some doubt; see the notes after the results.", "values": {"highest_mode_slope_cm-1_per_GPa": 6.0, "highest_mode_gruneisen_parameter": 1.07, "least_gruneisen_parameter_of_modes_from_50_cm-1": 0.7, "modes": [{"frequency_cm-1": 126, "symmetry": "Ag", "allowed_in": "Raman", "gruneisen_parameter": 0.7, "slope_cm-1_per_GPa": 1.7, "kinetic_energy_and_motion": "Ca 60%, Si 26%"}, {"frequency_cm-1": 134, "symmetry": "B3u", "allowed_in": "infrared", "gruneisen_parameter": 1.5, "slope_cm-1_per_GPa": 3.7, "kinetic_energy_and_motion": "Ca 85%"}, {"frequency_cm-1": 141, "symmetry": "B1u", "allowed_in": "infrared", "gruneisen_parameter": 1.3, "slope_cm-1_per_GPa": 3.6, "kinetic_energy_and_motion": "Mg 47%, Ca 37%, Si 17%"}, {"frequency_cm-1": 142, "symmetry": "Au", "allowed_in": "neither Raman nor infrared", "gruneisen_parameter": 1.9, "slope_cm-1_per_GPa": 5.2, "kinetic_energy_and_motion": "Ca 97%"}, {"frequency_cm-1": 146, "symmetry": "Ag", "allowed_in": "Raman", "gruneisen_parameter": 1.2, "slope_cm-1_per_GPa": 3.3, "kinetic_energy_and_motion": "Ca 76%, Si 16%"}, {"frequency_cm-1": 147, "symmetry": "B1g", "allowed_in": "Raman", "gruneisen_parameter": 1.6, "slope_cm-1_per_GPa": 4.4, "kinetic_energy_and_motion": "Ca 91%"}, {"frequency_cm-1": 157, "symmetry": "B2g", "allowed_in": "Raman", "gruneisen_parameter": 1.7, "slope_cm-1_per_GPa": 5.2, "kinetic_energy_and_motion": "Ca 81%, Mg 17%"}, {"frequency_cm-1": 157, "symmetry": "B3g", "allowed_in": "Raman", "gruneisen_parameter": 1.4, "slope_cm-1_per_GPa": 4.1, "kinetic_energy_and_motion": "Ca 83%"}, {"frequency_cm-1": 157, "symmetry": "Au", "allowed_in": "neither Raman nor infrared", "gruneisen_parameter": 1.2, "slope_cm-1_per_GPa": 3.5, "kinetic_energy_and_motion": "Mg 50%, Si 48%"}, {"frequency_cm-1": 176, "symmetry": "B3g", "allowed_in": "Raman", "gruneisen_parameter": 1.34, "slope_cm-1_per_GPa": 4.5, "kinetic_energy_and_motion": "Si 55%, Mg 28%, Ca 17%"}, {"frequency_cm-1": 180, "symmetry": "Ag", "allowed_in": "Raman", "gruneisen_parameter": 1.21, "slope_cm-1_per_GPa": 4.1, "kinetic_energy_and_motion": "Mg 43%, Ca 30%, Si 27%"}, {"frequency_cm-1": 188, "symmetry": "B2g", "allowed_in": "Raman", "gruneisen_parameter": 1.25, "slope_cm-1_per_GPa": 4.5, "kinetic_energy_and_motion": "Ca 91%"}, {"frequency_cm-1": 189, "symmetry": "B2u", "allowed_in": "infrared", "gruneisen_parameter": 1.91, "slope_cm-1_per_GPa": 6.8, "kinetic_energy_and_motion": "Ca 57%, Si 25%, Mg 18%"}, {"frequency_cm-1": 189, "symmetry": "B3u", "allowed_in": "infrared", "gruneisen_parameter": 1.62, "slope_cm-1_per_GPa": 5.8, "kinetic_energy_and_motion": "Ca 54%, Mg 29%, Si 17%"}, {"frequency_cm-1": 189, "symmetry": "B1u", "allowed_in": "infrared", "gruneisen_parameter": 1.51, "slope_cm-1_per_GPa": 5.4, "kinetic_energy_and_motion": "Ca 51%, Si 42%"}, {"frequency_cm-1": 190, "symmetry": "B1g", "allowed_in": "Raman", "gruneisen_parameter": 0.74, "slope_cm-1_per_GPa": 2.7, "kinetic_energy_and_motion": "Si 65%, Mg 33%"}, {"frequency_cm-1": 211, "symmetry": "Ag", "allowed_in": "Raman", "gruneisen_parameter": 0.86, "slope_cm-1_per_GPa": 3.4, "kinetic_energy_and_motion": "Si 67%, Mg 26%"}, {"frequency_cm-1": 213, "symmetry": "B2g", "allowed_in": "Raman", "gruneisen_parameter": 0.88, "slope_cm-1_per_GPa": 3.5, "kinetic_energy_and_motion": "Mg 72%, Si 26%"}, {"frequency_cm-1": 224, "symmetry": "B3u", "allowed_in": "infrared", "gruneisen_parameter": 1.66, "slope_cm-1_per_GPa": 7.0, "kinetic_energy_and_motion": "Si 47%, Mg 44%; stretches Mg–Si"}, {"frequency_cm-1": 228, "symmetry": "B3u", "allowed_in": "infrared", "gruneisen_parameter": 1.82, "slope_cm-1_per_GPa": 7.8, "kinetic_energy_and_motion": "Si 57%, Mg 42%; stretches Mg–Si"}, {"frequency_cm-1": 233, "symmetry": "B1u", "allowed_in": "infrared", "gruneisen_parameter": 1.39, "slope_cm-1_per_GPa": 6.1, "kinetic_energy_and_motion": "Si 74%, Ca 24%"}, {"frequency_cm-1": 245, "symmetry": "B2g", "allowed_in": "Raman", "gruneisen_parameter": 1.4, "slope_cm-1_per_GPa": 6.5, "kinetic_energy_and_motion": "Si 69%, Mg 30%; stretches Mg–Si"}, {"frequency_cm-1": 248, "symmetry": "Ag", "allowed_in": "Raman", "gruneisen_parameter": 1.55, "slope_cm-1_per_GPa": 7.2, "kinetic_energy_and_motion": "Mg 58%, Ca 23%, Si 19%; stretches Mg–Si"}, {"frequency_cm-1": 259, "symmetry": "B1u", "allowed_in": "infrared", "gruneisen_parameter": 1.22, "slope_cm-1_per_GPa": 6.0, "kinetic_energy_and_motion": "Mg 50%, Ca 38%"}, {"frequency_cm-1": 264, "symmetry": "B2g", "allowed_in": "Raman", "gruneisen_parameter": 1.12, "slope_cm-1_per_GPa": 5.6, "kinetic_energy_and_motion": "Si 83%; stretches Mg–Si"}, {"frequency_cm-1": 276, "symmetry": "Au", "allowed_in": "neither Raman nor infrared", "gruneisen_parameter": 1.62, "slope_cm-1_per_GPa": 8.4, "kinetic_energy_and_motion": "Mg 50%, Si 49%; stretches Mg–Si"}, {"frequency_cm-1": 280, "symmetry": "Ag", "allowed_in": "Raman", "gruneisen_parameter": 1.88, "slope_cm-1_per_GPa": 9.9, "kinetic_energy_and_motion": "Mg 51%, Si 45%; stretches Mg–Si"}, {"frequency_cm-1": 280, "symmetry": "B2g", "allowed_in": "Raman", "gruneisen_parameter": 1.46, "slope_cm-1_per_GPa": 7.7, "kinetic_energy_and_motion": "Mg 58%, Ca 24%, Si 17%; stretches Mg–Si"}, {"frequency_cm-1": 285, "symmetry": "B1g", "allowed_in": "Raman", "gruneisen_parameter": 1.66, "slope_cm-1_per_GPa": 8.9, "kinetic_energy_and_motion": "Mg 58%, Si 34%; stretches Mg–Si"}, {"frequency_cm-1": 289, "symmetry": "B2u", "allowed_in": "infrared", "gruneisen_parameter": 1.38, "slope_cm-1_per_GPa": 7.5, "kinetic_energy_and_motion": "Mg 56%, Si 44%; stretches Mg–Si"}, {"frequency_cm-1": 292, "symmetry": "B3g", "allowed_in": "Raman", "gruneisen_parameter": 1.42, "slope_cm-1_per_GPa": 7.8, "kinetic_energy_and_motion": "Mg 63%, Si 37%; stretches Mg–Si"}, {"frequency_cm-1": 292, "symmetry": "B1u", "allowed_in": "infrared", "gruneisen_parameter": 1.49, "slope_cm-1_per_GPa": 8.2, "kinetic_energy_and_motion": "Mg 67%, Si 25%; stretches Mg–Si"}, {"frequency_cm-1": 300, "symmetry": "B3u", "allowed_in": "infrared", "gruneisen_parameter": 1.07, "slope_cm-1_per_GPa": 6.0, "kinetic_energy_and_motion": "Mg 46%, Si 46%; stretches Mg–Si"}], "bulk_modulus_GPa": 53, "percent_change_of_axes_for_1_percent_of_volume": {"a": 0.34, "b": 0.28, "c": 0.38}}, "structure": {"cell": {"a": 7.473, "b": 4.426, "c": 8.272}, "sites": [["Ca", "4c", 0.0189, 0.25, 0.1811], ["Mg", "4c", 0.1435, 0.25, 0.5639], ["Si", "4c", 0.271, 0.25, 0.8861]], "relaxed_in": "r²SCAN", "starting_structure": "a measured one from the Crystallography Open Database"}, "ground_state": {"method": "r²SCAN", "program": "dft", "energy_above_hull_meV_per_atom": 0, "magnetic_order": "none"}, "notes_on_the_results": {"notes": ["A separate calculation of its harmonic spectrum, by frozen waves, found no imaginary mode at its own wavevectors.", "The remaining notes are on the crystal's structure and ground state.", "Learned potentials relaxed some other structures of this formula and put them higher, and DFT didn't calculate them, so one may still be lower.", "In r²SCAN, a gap as narrow as this crystal's is often half the real one, or less."]}, "run_times": {"this_property": ["r²SCAN relaxation in a fixed cell, 6 runs (12 atoms, 144 k-points): from 6 s (1 step) to 11 s (4 steps) on 16 vCPUs (AMD EPYC), summing to 52 s.", "r²SCAN DFPT Γ-point phonons with their ground state, 3 runs (12 atoms, 144 k-points): 34 to 36 s each on 16 vCPUs (AMD EPYC), summing to 1.8 min.", "Together these used 42 vCPU-minutes."]}}